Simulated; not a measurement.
{"subject": "AlN with Ge on 2.78% of the Al sites (1.3×10²¹ cm⁻³)", "series": ["Dopants on 2.78% of the Al sites of AlN (1.3×10²¹ cm⁻³)", "Ge on Al in AlN"], "host": {"name": "AlN", "space_group": "P6_3mc", "conventional_vectors_ang": {"a": [3.107, 0.0, 0.0], "b": [-1.554, 2.691, 0.0], "c": [0.0, 0.0, 4.979]}, "about": "Its lattice was relaxed beforehand in our DFT code, with r²SCAN.", "conduction_edge_at": "Γ", "valence_edge_at": "Γ"}, "cell": {"about": "One neutral dopant in a periodic cell with the undoped lattice, so the dopants form an ordered array, all of them substitutional, with no pairs, clusters or compensating defects. It doesn't show whether so much can be dissolved, or how much of it would be active in a real sample. In particular, one neutral dopant can't form a negative DX centre by taking another's electron.", "formula": "Al35N36Ge", "nearest_dopants_apart_ang": 9.3, "vectors_ang": [[4.661, -8.072, 0.0], [-9.321, 0.0, 0.0], [0.0, 0.0, -9.958]]}, "structure": {"method": "r²SCAN in VASP 6.6.1 (our patched build), on a k-mesh of 3×3×3, through Γ, with our own optimiser. PBEsol first relaxed 6 starts with no symmetry in a cell of 72 atoms: the dopant on its site, with its neighbours moved out or in, with a bond broken in either of two ways, and shaken. r²SCAN then relaxed the lowest few there, each with the symmetry that it nearly had, and the best once more with no symmetry and a bond stretched. A form with less symmetry is taken only if it's lower by about 0.03 eV. In r²SCAN, a dopant whose valence differs from the replaced atom's began with a moment, and unless one is given lost it, or was lower without it. A hybrid's own relaxation, which wasn't run, might trap a carrier that this leaves free.", "site": "Al site, beside 4 N", "point_group": "3m", "keeps_the_site's_symmetry": true, "dopant's_move_ang": 0.02, "bonds_ang": ["N 1.986", "N 1.986", "N 1.986", "N 2.165"], "moment_bohr_magnetons": 1.0, "the_replaced_atom's_bonds_ang": ["N 1.888", "N 1.888", "N 1.888", "N 1.900"], "atoms_near_the_dopant_ang": ["Ge 0.000 0.000 0.000", "N 0.000 1.866 -0.682", "N 1.616 -0.933 -0.682", "N -1.616 -0.933 -0.682", "N 0.000 0.000 2.165", "Al 1.574 -0.909 2.527", "Al -1.574 -0.909 2.527", "Al 0.000 1.818 2.527", "Al -1.559 2.700 -0.025", "Al 1.559 2.700 -0.025", "Al -3.117 0.000 -0.025", "Al 3.117 0.000 -0.025", "Al 1.558 -2.700 -0.025", "Al -1.558 -2.700 -0.025", "N 0.000 0.000 -3.123", "Al 1.562 -0.902 -2.570", "Al -1.562 -0.902 -2.570", "Al 0.000 1.804 -2.570", "N -3.102 -0.005 1.875", "N 3.102 -0.005 1.875", "N 1.555 -2.684 1.875", "N -1.555 -2.684 1.875", "N -1.547 2.688 1.875", "N 1.547 2.688 1.875", "N 0.000 -3.587 -0.610", "N -3.106 1.794 -0.610", "N 3.106 1.794 -0.610"]}, "lattice_strain": {"method": "r²SCAN in VASP 6.6.1 (our patched build): the doped cell's stress, less the undoped cell's and corrected for the plane waves' cutoff and the forces left on its atoms, over the host's stiffness. This is the strain that would free the cell, to first order, averaged over the dopant's orientations. It includes the free carriers' own effect. The bands below are at the undoped lattice, and the gap's further change is the undoped host's under this strain, in r²SCAN.", "known_error": "Against measured lattices, for 17 dopants in Si, Ge, diamond, GaAs, GaSb and two oxides, the median error in the strain over the dopants' density was 0.25 Å³, or 9%, with every sign right, which passed our check. In those oxides, Nb's in SrTiO₃ was 1% too large, and Sn's in In₂O₃ 37% too small. It has no layered host.", "mean_linear_strain_percent": 0.275, "by_axis_percent": {"across c": 0.129, "along c": 0.566}, "linear_strain_over_the_dopants'_density_ang3": 2.06, "gap's_further_change_eV": -0.052}, "bands": {"method": "Each method is a self-consistent run in VASP 6.6.1 (our patched build) on the structure above, with a Gaussian smearing of 0.08 eV and no spin–orbit coupling. Our own script unfolds its orbitals by projecting them on the host's Bloch states. A doped cell's band edge is where most of the weight of the host's edge state has gone, so the dopant's own states may lie in the gap beyond it. Where the dopant splits degenerate states, an edge or valley is the mean of those that fold onto one k-point of the cell. Changes are from the same cell with no dopant, and an edge's own shift is against the mean potential at the cores of the host's atoms beyond the dopant's neighbours. A share on an atom is that of the weight within all the atoms' spheres. Carriers count as free where over half of their orbital (or 35%, if that gives a whole number of them) lies on the host's few states nearest the edge, or nearly all on its nearest dozen, and the edge itself holds some. Two filled orbitals that share one such state evenly count as one. The plane waves reach 430 eV, with the PAW files Al_GW, Ge_d_GW and N_GW. Levels are from the doped cell's valence edge, and their ranges are over the k-points that were run. The dopant's own are the states with over a quarter of their weight on it, within the energies that were looked at. For these levels, an edge that isn't well defined is taken as the undoped cell's, aligned by the potential at the cores, or, in a cell with no free carriers or partly filled band, as its lowest empty level, if that is higher.", "known_error": "Which of a dopant's carriers are bound, and its own levels, weren't checked against measurements, and one dopant in a cell can't be a mixture of charge states. Mo on 6.25% of In₂O₃'s In sites has no free electrons here in HSE06, though measured Mo-doped films have 2 to 5×10²⁰ cm⁻³. In our tests on F in ZnO and Al in Si, a cutoff of 620 eV with finer grids moved the meta-GGAs' change of gap, Fermi level and mass by at most 1%. For Al in 54 atoms of Si, a finer k-mesh moved HSE06's by 3%, 1% and under 1%. The array's shape matters. For 147 dopants in two shapes of cell, scaled to one concentration, r²SCAN's change of gap differed by a median of 0.012 eV (28% of it), and for one in ten by over 0.04 eV, or more than its own size.", "HSE06, a screened hybrid": {"k_mesh": "2×2×2, shifted off Γ", "spin": "It was started with a moment, and the array's moments are all parallel. An edge's level is the two spins' mean.", "outcome": "It gives no free carriers.", "moment_bohr_magnetons": {"cell": 1.0, "in_the_dopant's_sphere": 0.25, "in_its_neighbours'": 0.44}, "undoped_gap_eV": 5.582, "conduction_edge": {"note": "It isn't well defined, since the dopant spreads its weight over levels that lie well apart.", "split_in_the_minority_spin_between": [{"shift_eV": -0.46, "weight_percent": 61}, {"shift_eV": 0.493, "weight_percent": 38}]}, "valence_edge": {"shift_eV": -0.002, "weight_kept_percent": 95, "on_the_dopant_percent": 0.8, "minority_spin_over_majority_eV": 0.056}, "gap_between_the_cell's_filled_and_empty_bands_at_the_k_points_run_eV": 0.915, "conduction_band_at_the_level_that_one_electron_for_each_dopant_would_reach": {"slope_over_the_undoped_band's": 0.93, "at_each_pair_of_k_points": [0.94, 0.91, 0.93], "with_only_the_seven_nearest_put_down_to_the_array": 0.89, "with_the_array's_own_slowing": 0.7, "weight_kept_percent": 70, "on_the_dopant_percent": 15.0, "mostly_in_its_shell": "p", "on_the_replaced_atom_when_undoped_percent": 2.0}, "impurity_bands_in_the_gap": [{"spin": "majority", "range_at_its_few_k_points_eV": [3.94, 4.21], "on_the_dopant_percent": 36, "on_its_neighbours_percent": 49, "can_hold_electrons": 1}, {"spin": "minority", "range_at_its_few_k_points_eV": [5.12, 5.6], "on_the_dopant_percent": 33, "on_its_neighbours_percent": 42, "can_hold_electrons": 1}], "dopant's_own_levels": [{"shell": "s", "spin": "majority", "range_at_its_few_k_points_eV": [3.98, 4.19], "on_the_dopant_percent": 36}, {"shell": "s", "spin": "minority", "range_at_its_few_k_points_eV": [5.57, 5.57], "on_the_dopant_percent": 34}, {"shell": "p", "spin": "majority", "range_at_its_few_k_points_eV": [6.59, 6.64], "on_the_dopant_percent": 29}], "energies_looked_at_eV": [-1.2, 9.1], "notes": ["Its k-mesh is too coarse to give a wide band's mean level or filling, and may part one such band into several entries."]}, "r²SCAN, a meta-GGA": {"k_mesh": "6×6×6, shifted off Γ", "spin": "It was started with a moment, and the array's moments are all parallel. An edge's level is the two spins' mean.", "outcome": "It gives no free carriers.", "moment_bohr_magnetons": {"cell": 1.0, "in_the_dopant's_sphere": 0.25, "in_its_neighbours'": 0.45}, "undoped_gap_eV": 4.882, "conduction_edge": {"note": "It isn't well defined, since the dopant spreads its weight over levels that lie well apart.", "split_in_the_minority_spin_between": [{"shift_eV": -0.543, "weight_percent": 53}, {"shift_eV": 0.435, "weight_percent": 46}]}, "valence_edge": {"shift_eV": -0.004, "weight_kept_percent": 96, "on_the_dopant_percent": 0.7, "minority_spin_over_majority_eV": 0.038}, "gap_between_the_cell's_filled_and_empty_bands_at_the_k_points_run_eV": 0.425, "impurity_bands_in_the_gap": [{"spin": "majority", "mean_eV": 3.83, "range_eV": [3.63, 3.92], "filled_percent": 100, "on_the_dopant_percent": 34, "on_its_neighbours_percent": 50, "can_hold_electrons": 1}, {"spin": "minority", "mean_eV": 4.68, "range_eV": [4.34, 4.81], "filled_percent": 0, "on_the_dopant_percent": 33, "on_its_neighbours_percent": 46, "can_hold_electrons": 1}], "dopant's_own_levels": [{"shell": "s", "lies": "in the gap", "spin": "majority", "mean_eV": 3.83, "range_eV": [3.63, 3.92], "filled_percent": 100, "on_the_dopant_percent": 34}, {"shell": "s", "lies": "in the gap", "spin": "minority", "mean_eV": 4.68, "range_eV": [4.36, 4.81], "filled_percent": 0, "on_the_dopant_percent": 33}, {"shell": "p", "lies": "in the conduction band", "spin": "majority", "mean_eV": 5.73, "range_eV": [5.48, 6.14], "filled_percent": 0, "on_the_dopant_percent": 28}], "energies_looked_at_eV": [-1.1, 8.4]}, "TASK, a meta-GGA made for band gaps": {"k_mesh": "6×6×6, shifted off Γ", "spin": "It was started with a moment, and the array's moments are all parallel. An edge's level is the two spins' mean.", "outcome": "It gives no free carriers.", "moment_bohr_magnetons": {"cell": 1.0, "in_the_dopant's_sphere": 0.32, "in_its_neighbours'": 0.44}, "undoped_gap_eV": 5.876, "conduction_edge": {"note": "It isn't well defined, since the dopant spreads its weight over levels that lie well apart.", "split_in_the_minority_spin_between": [{"shift_eV": -0.848, "weight_percent": 39}, {"shift_eV": 0.374, "weight_percent": 60}]}, "valence_edge": {"shift_eV": 0.0, "weight_kept_percent": 95, "on_the_dopant_percent": 0.7, "minority_spin_over_majority_eV": 0.048}, "gap_between_the_cell's_filled_and_empty_bands_at_the_k_points_run_eV": 0.746, "impurity_bands_in_the_gap": [{"spin": "majority", "mean_eV": 4.2, "range_eV": [4.04, 4.28], "filled_percent": 100, "on_the_dopant_percent": 36, "on_its_neighbours_percent": 51, "can_hold_electrons": 1}, {"spin": "minority", "mean_eV": 5.29, "range_eV": [5.03, 5.4], "filled_percent": 0, "on_the_dopant_percent": 36, "on_its_neighbours_percent": 47, "can_hold_electrons": 1}], "dopant's_own_levels": [{"shell": "s", "lies": "in the gap", "spin": "majority", "mean_eV": 4.2, "range_eV": [4.05, 4.28], "filled_percent": 100, "on_the_dopant_percent": 36}, {"shell": "s", "lies": "in the gap", "spin": "minority", "mean_eV": 5.29, "range_eV": [5.04, 5.4], "filled_percent": 0, "on_the_dopant_percent": 36}, {"shell": "p", "lies": "in the conduction band", "spin": "majority", "mean_eV": 6.42, "range_eV": [6.18, 7.02], "filled_percent": 0, "on_the_dopant_percent": 33}], "energies_looked_at_eV": [-1.2, 9.4]}, "LAK, a meta-GGA made for gaps and bonding": {"k_mesh": "6×6×6, shifted off Γ", "spin": "It was started with a moment, and the array's moments are all parallel. An edge's level is the two spins' mean.", "outcome": "It gives no free carriers.", "moment_bohr_magnetons": {"cell": 1.0, "in_the_dopant's_sphere": 0.29, "in_its_neighbours'": 0.45}, "undoped_gap_eV": 5.365, "conduction_edge": {"note": "It isn't well defined, since the dopant spreads its weight over levels that lie well apart.", "split_in_the_minority_spin_between": [{"shift_eV": -0.542, "weight_percent": 53}, {"shift_eV": 0.437, "weight_percent": 46}]}, "valence_edge": {"shift_eV": 0.003, "weight_kept_percent": 95, "on_the_dopant_percent": 0.8, "minority_spin_over_majority_eV": 0.038}, "gap_between_the_cell's_filled_and_empty_bands_at_the_k_points_run_eV": 0.787, "impurity_bands_in_the_gap": [{"spin": "majority", "mean_eV": 3.96, "range_eV": [3.79, 4.03], "filled_percent": 100, "on_the_dopant_percent": 35, "on_its_neighbours_percent": 51, "can_hold_electrons": 1}, {"spin": "minority", "mean_eV": 5.15, "range_eV": [4.82, 5.29], "filled_percent": 0, "on_the_dopant_percent": 34, "on_its_neighbours_percent": 45, "can_hold_electrons": 1}], "dopant's_own_levels": [{"shell": "s", "lies": "in the gap", "spin": "majority", "mean_eV": 3.96, "range_eV": [3.79, 4.03], "filled_percent": 100, "on_the_dopant_percent": 35}, {"shell": "s", "lies": "in the gap", "spin": "minority", "mean_eV": 5.16, "range_eV": [4.83, 5.29], "filled_percent": 0, "on_the_dopant_percent": 34}, {"shell": "p", "lies": "in the conduction band", "spin": "majority", "mean_eV": 6.05, "range_eV": [5.85, 6.58], "filled_percent": 0, "on_the_dopant_percent": 30}], "energies_looked_at_eV": [-1.1, 8.9]}, "agreement": "The methods agree on the number of free carriers."}, "run_times": ["PBEsol relaxation of a doped cell in VASP, 6 runs (72 atoms): 102 to 231 s each on 8 vCPUs (AMD EPYC, Intel Xeon).", "r²SCAN relaxation of a doped cell in VASP, 2 runs (72 atoms): 960 to 2,146 s each on 32 vCPUs (Intel Xeon).", "r²SCAN stress of the doped cell in VASP (72 atoms): 1,821 s on 32 vCPUs (AMD EPYC).", "r²SCAN stress of the undoped cell in VASP (72 atoms): 501 s on 32 vCPUs (AMD EPYC).", "r²SCAN bands of the doped cell in VASP (72 atoms): 1,284 s on 32 vCPUs (Intel Xeon).", "r²SCAN bands of the undoped cell in VASP (72 atoms): 429 s on 32 vCPUs (AMD EPYC).", "TASK bands of the doped cell in VASP (72 atoms): 1,178 s on 32 vCPUs (Intel Xeon).", "TASK bands of the undoped cell in VASP (72 atoms): 455 s on 32 vCPUs (Intel Xeon).", "LAK bands of the doped cell in VASP (72 atoms): 1,587 s on 32 vCPUs (AMD EPYC).", "LAK bands of the undoped cell in VASP (72 atoms): 453 s on 32 vCPUs (Intel Xeon).", "HSE06 bands of the doped cell in VASP (72 atoms): 2,879 s on 32 vCPUs (AMD EPYC).", "HSE06 bands of the undoped cell in VASP (72 atoms): 1,860 s on 32 vCPUs (AMD EPYC)."]}